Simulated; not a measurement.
{"formula": "Ti2O", "space_group": "Cmcm", "property": "orbital make-up of the electronic states", "method": {"name": "r²SCAN, with Löwdin's projections of the states", "program": "our DFT code", "known_error": "In our tests on 61 crystals, our DFT code and VASP agreed within 0.05 eV on a centre and 1 point on a share nine times in ten, but another choice of orbitals often changes a share by 10 to 60% of itself, and typically moves a centre by 0.1 eV, or by 0.3 for an early metal's d and 0.7 for a metal's p."}, "notes": ["Our DFT code projects the states on free atoms' orbitals, made orthogonal by Löwdin's method, and our own script averages over energy, so counts and shares are approximate.", "A shell's centre is the mean energy of the middle 80% of its filled states, over all its element's atoms, and its marks are the means around their 10% and 90% points. Its count includes its share of the bonds, so a formally empty shell has one too.", "What a shell has below the lowest energy that is counted, as in the 2s bands of N, O and F, is left out, so its count can be short.", "Energies are from the Fermi level, and states are counted down to −12 eV. A shell may have gaps between its marks, so its centre is a mean and needn't be a level. Weight in a distant band can pull a mark far out, and the centre too.", "Densities of states are of both spins, and are converged to about 5%, except beside narrow peaks and in dips. Those at the Fermi level are averaged over about 0.1 eV, so beside a steep edge they take in its tail.", "The rest of the states lies in shells that aren't named, such as most elements' outer s, or in no orbital, as between the atoms. Most metals' empty p shells aren't projected on, so their neighbours' counts and shares take in part of that weight."], "caution": "The crystal's structure or ground state is in some doubt; see the notes after the results.", "structure": {"cell": {"a": 2.878, "b": 11.241, "c": 4.443}, "sites": [["Ti", "4c", 0, 0.0551, 0.25], ["Ti", "4c", 0, 0.3274, 0.25], ["O", "4c", 0, 0.6881, 0.25]], "relaxed_in": "r²SCAN", "starting_structure": "a calculated one from the Open Quantum Materials Database"}, "values": {"filled_shells": {"Ti 3d": {"electrons_per_atom": 2.8, "centre_eV": -2.09, "lower_mark_eV": -6.9, "upper_mark_eV": -0.5}, "O 2p": {"electrons_per_atom": 5.0, "centre_eV": -7.49, "lower_mark_eV": -8.5, "upper_mark_eV": -6.1}}, "states_at_the_fermi_level_per_eV_per_atom": 0.34, "mean_states_per_eV_per_atom_in_ranges_from_the_fermi_level": {"−1.5 to 0 eV": 0.51, "−0.3 to 0 eV": 0.35, "0 to 0.3 eV": 0.41, "0 to 1.5 eV": 0.95}, "shares_at_the_fermi_level_percent": {"Ti 3d": 93, "O 2p": 4, "the rest": 3}, "states_at_the_fermi_level_per_eV_per_atom_of_its_element": {"Ti 3d": 0.47, "O 2p": 0.036}}, "ground_state": {"method": "r²SCAN", "program": "our DFT code", "energy_above_hull_meV_per_atom": 49, "magnetic_order": "none"}, "notes_on_the_results": {"notes": ["Within 1.5 eV of the Fermi level the density of states, per eV and atom and averaged over about 0.1 eV, is highest (1.35) at +1.00 eV. Within 1.5 eV of the Fermi level it is lowest (0.32) at −0.05 eV.", "The remaining notes are on the crystal's structure and ground state.", "The crystal lies 49 meV per atom above another structure of this formula, one built by analogy with a form of Ti₆O₂N, in space group Pnnm.", "Another structure of this formula, one from the Materials Project in space group P-3m1, lies 42 meV per atom below the crystal."]}, "run_times": {"this_property": ["Our DFT code, r²SCAN single point with density of states (6 atoms, 1,352 k-points, 7,935-point k-mesh for the density of states): 19 s on 16 vCPUs (AMD EPYC)."]}}